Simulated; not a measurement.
{"material": "amorphous Hf₀.₉Er₀.₁O₁.₉₅ on GaN", "family": "amorphous insulators on GaN and silicon carbide", "design": {"channel": "GaN", "host": "Hf", "guest": "Er", "share": 0.1, "nitrogen": 0}, "what": "one periodic stack of amorphous Hf₀.₉Er₀.₁O₁.₉₅ and GaN(0001), with two interfaces", "formula": "Er4Ga120Hf32H18N120O79", "method": "Quenched from the melt with the learned potential PET-MAD, and partly relaxed in r²SCAN (our DFT code) with the channel's inner planes held. The barriers use this stack's line-up, HSE06 edges for the channel, and dielectric-dependent PBE0 edges for the vibrating glass. The channel is two mirrored halves, whose backs are capped with hydrogen and face each other across a gap.", "check_against_measurements": {"summary": "Barriers for holes were compared with 18 photoemission values from three groups, mostly of simple oxides on GaN. A change of insulator within one group's values was 0.63 eV off, against 1.03 eV for predicting no change, but among the metal oxides alone it was hardly better than predicting no change. Barriers for electrons failed the same check (1.6 eV off, no better than no change), and oxynitrides, the interface's own dipole and the other properties are unchecked.", "properties": {"barrier for holes": {"bar": "missed, with an error in a change of 0.63 eV, where 0.5 was allowed and predicting no change gives 1.03", "least_change_taken_as_resolved": "0.65 eV"}}, "failed": {"barrier for electrons": "an error in a change of 1.63 eV, against a bar of 0.50 and 1.60 for predicting no change"}}, "known_limit": "Against 12 measured cases on GaN and SiC, ten of this method's conduction edges were within about 0.8 eV, as often high as low. MgO's was about 3 eV too low, and that of an oxide of Al and Ti 1.5 eV too high. So a change in the barrier for electrons between insulators was no better than predicting none. Where our DFT code holds a lanthanide's 4f shell in the core, it uses pslibrary's PAW files with an added f projector. That projector was set by agreement with VASP, so a repeat in VASP isn't wholly independent.", "caveats": ["The learned potential treated Er as Y. DFT has Er with its 4f shell in the core, so the edges leave out any 4f levels.", "By our own rule, a cell is partly crystallised if its cations' strongest Bragg peak is over half a perfect crystal's. Glassy ones have 0.15 to 0.4 of it, and some lie between.", "The hybrid's gaps of these glasses can miss those of real films by about 2 eV either way. Silica's is 9.9 eV against a measured 8.9 (Afanas'ev and Stesmans, 2000), and MgO's barriers on GaN are 2.3 eV for holes and 0.1 for electrons, against a measured 1.2 and 2.8 (Supardan and colleagues, 2019)."], "against_photoemission": "This very pair wasn't compared. In the check's HfO₂ on GaN, the barrier for holes is 0.31 eV above the median of 2 series of measurements (whose values span 1.3 eV). This design may miss by another amount.", "quench_ps": 13.8, "partly_crystallised": false, "strongest_bragg_peak_of_the_cations": 0.351, "barriers_ev": {"electrons": 1.64, "holes": 1.288}, "r2scan_gap_at_one_k_point_ev": 2.41, "largest_force_left_ev_angstrom": 0.084, "structure_from_learned_potential": {"lattice_angstrom": [[9.567, 5.524, 0.0], [-9.567, 5.524, 0.0], [0.0, 0.0, 44.177]], "sites_fractional": [["Ga", 0.9979, 0.4983, 0.6351], ["Ga", 0.1672, 0.8336, 0.6346], ["Ga", 0.9961, 0.9994, 0.6317], ["Ga", 0.1619, 0.3317, 0.6366], ["Ga", 0.3294, 0.6646, 0.6368], ["Ga", 0.3367, 0.1699, 0.6372], ["Ga", 0.5004, 0.4992, 0.6355], ["Ga", 0.6624, 0.83, 0.6354], ["Ga", 0.4919, 0.995, 0.6336], ["Ga", 0.6637, 0.3335, 0.6346], ["Ga", 0.8337, 0.6664, 0.6338], ["Ga", 0.831, 0.1649, 0.6327], ["N", 0.1651, 0.6652, 0.6212], ["N", 0.33, 0.0016, 0.6203], ["N", 0.1682, 0.1686, 0.6216], ["N", 0.3296, 0.4981, 0.622], ["N", 0.4942, 0.8283, 0.6204], ["N", 0.4993, 0.3348, 0.6201], ["N", 0.6671, 0.6669, 0.6206], ["N", 0.827, 0.996, 0.6191], ["N", 0.6616, 0.1642, 0.6209], ["N", 0.8327, 0.4983, 0.6201], ["N", 0.001, 0.8334, 0.6199], ["N", 0.9977, 0.3327, 0.6202], ["Ga", 0.167, 0.6664, 0.5767], ["Ga", 0.3328, 0.0008, 0.5763], ["Ga", 0.1683, 0.1681, 0.5769], ["Ga", 0.3328, 0.4999, 0.5772], ["Ga", 0.499, 0.8321, 0.5764], ["Ga", 0.4997, 0.3335, 0.5764], ["Ga", 0.6666, 0.6668, 0.5765], ["Ga", 0.8318, 0.9988, 0.5755], ["Ga", 0.6658, 0.1666, 0.5763], ["Ga", 0.8334, 0.4995, 0.5762], ["Ga", 0.0003, 0.8329, 0.5759], ["Ga", 0.0004, 0.3337, 0.5762], ["N", 0.0, 0.5, 0.5618], ["N", 0.1667, 0.8333, 0.5618], ["N", 0.0, 0.0, 0.5618], ["N", 0.1667, 0.3333, 0.5618], ["N", 0.3333, 0.6667, 0.5618], ["N", 0.3333, 0.1667, 0.5618], ["N", 0.5, 0.5, 0.5618], ["N", 0.6667, 0.8333, 0.5618], ["N", 0.5, 0.0, 0.5618], ["N", 0.6667, 0.3333, 0.5618], ["N", 0.8333, 0.6667, 0.5618], ["N", 0.8333, 0.1667, 0.5618], ["Ga", 0.0, 0.5, 0.5175], ["Ga", 0.1667, 0.8333, 0.5175], ["Ga", 0.0, 0.0, 0.5175], ["Ga", 0.1667, 0.3333, 0.5175], ["Ga", 0.3333, 0.6667, 0.5175], ["Ga", 0.3333, 0.1667, 0.5175], ["Ga", 0.5, 0.5, 0.5175], ["Ga", 0.6667, 0.8333, 0.5175], ["Ga", 0.5, 0.0, 0.5175], ["Ga", 0.6667, 0.3333, 0.5175], ["Ga", 0.8333, 0.6667, 0.5175], ["Ga", 0.8333, 0.1667, 0.5175], ["N", 0.1667, 0.6667, 0.503], ["N", 0.3333, 1.0, 0.503], ["N", 0.1667, 0.1667, 0.503], ["N", 0.3333, 0.5, 0.503], ["N", 0.5, 0.8333, 0.503], ["N", 0.5, 0.3333, 0.503], ["N", 0.6667, 0.6667, 0.503], ["N", 0.8333, 1.0, 0.503], ["N", 0.6667, 0.1667, 0.503], ["N", 0.8333, 0.5, 0.503], ["N", 0.0, 0.8333, 0.503], ["N", 1.0, 0.3333, 0.503], ["Ga", 0.1667, 0.6667, 0.4587], ["Ga", 0.3333, 1.0, 0.4587], ["Ga", 0.1667, 0.1667, 0.4587], ["Ga", 0.3333, 0.5, 0.4587], ["Ga", 0.5, 0.8333, 0.4587], ["Ga", 0.5, 0.3333, 0.4587], ["Ga", 0.6667, 0.6667, 0.4587], ["Ga", 0.8333, 1.0, 0.4587], ["Ga", 0.6667, 0.1667, 0.4587], ["Ga", 0.8333, 0.5, 0.4587], ["Ga", 0.0, 0.8333, 0.4587], ["Ga", 1.0, 0.3333, 0.4587], ["N", 0.0, 0.5, 0.4443], ["N", 0.1667, 0.8333, 0.4443], ["N", 0.0, 0.0, 0.4443], ["N", 0.1667, 0.3333, 0.4443], ["N", 0.3333, 0.6667, 0.4443], ["N", 0.3333, 0.1667, 0.4443], ["N", 0.5, 0.5, 0.4443], ["N", 0.6667, 0.8333, 0.4443], ["N", 0.5, 0.0, 0.4443], ["N", 0.6667, 0.3333, 0.4443], ["N", 0.8333, 0.6667, 0.4443], ["N", 0.8333, 0.1667, 0.4443], ["Ga", 0.0, 0.5, 0.4], ["Ga", 0.1667, 0.8333, 0.4], ["Ga", 0.0, 0.0, 0.4], ["Ga", 0.1667, 0.3333, 0.4], ["Ga", 0.3333, 0.6667, 0.4], ["Ga", 0.3333, 0.1667, 0.4], ["Ga", 0.5, 0.5, 0.4], ["Ga", 0.6667, 0.8333, 0.4], ["Ga", 0.5, 0.0, 0.4], ["Ga", 0.6667, 0.3333, 0.4], ["Ga", 0.8333, 0.6667, 0.4], ["Ga", 0.8333, 0.1667, 0.4], ["N", 0.1667, 0.6667, 0.3855], ["N", 0.3333, 1.0, 0.3855], ["N", 0.1667, 0.1667, 0.3855], ["N", 0.3333, 0.5, 0.3855], ["N", 0.5, 0.8333, 0.3855], ["N", 0.5, 0.3333, 0.3855], ["N", 0.6667, 0.6667, 0.3855], ["N", 0.8333, 1.0, 0.3855], ["N", 0.6667, 0.1667, 0.3855], ["N", 0.8333, 0.5, 0.3855], ["N", 0.0, 0.8333, 0.3855], ["N", 1.0, 0.3333, 0.3855], ["H", 0.3333, 1.0, 0.3624], ["H", 0.1667, 0.1667, 0.3624], ["H", 0.3333, 0.5, 0.3624], ["H", 0.5, 0.8333, 0.3624], ["H", 0.6667, 0.6667, 0.3624], ["H", 0.6667, 0.1667, 0.3624], ["H", 0.8333, 0.5, 0.3624], ["H", 0.0, 0.8333, 0.3624], ["H", 1.0, 0.3333, 0.3624], ["Ga", 0.0017, 0.4982, 0.0011], ["Ga", 0.1646, 0.8289, 0.0001], ["Ga", 0.0046, 0.0015, 0.0017], ["Ga", 0.1671, 0.3306, 0.001], ["Ga", 0.3391, 0.6665, 0.9995], ["Ga", 0.3345, 0.1668, 0.9996], ["Ga", 0.5008, 0.498, 0.0024], ["Ga", 0.6696, 0.8353, 0.0026], ["Ga", 0.5011, 0.9996, 0.9993], ["Ga", 0.6654, 0.3302, 0.9987], ["Ga", 0.833, 0.6685, 0.0007], ["Ga", 0.8339, 0.1639, 0.9994], ["N", 0.1706, 0.6642, 0.0144], ["N", 0.3327, 0.9985, 0.0134], ["N", 0.1708, 0.1669, 0.0155], ["N", 0.3339, 0.499, 0.0147], ["N", 0.5018, 0.8348, 0.015], ["N", 0.5008, 0.3311, 0.0148], ["N", 0.6666, 0.6663, 0.0155], ["N", 0.8367, 0.0011, 0.0152], ["N", 0.668, 0.1657, 0.014], ["N", 0.8323, 0.4981, 0.0138], ["N", 0.0015, 0.8332, 0.0153], ["N", 0.9984, 0.3307, 0.0148], ["Ga", 0.1675, 0.6664, 0.0587], ["Ga", 0.3334, 1.0, 0.0582], ["Ga", 0.1677, 0.1669, 0.0592], ["Ga", 0.3331, 0.5001, 0.0589], ["Ga", 0.4999, 0.8337, 0.0589], ["Ga", 0.5002, 0.3325, 0.0589], ["Ga", 0.667, 0.6667, 0.0594], ["Ga", 0.8341, 0.0009, 0.0591], ["Ga", 0.667, 0.1666, 0.0583], ["Ga", 0.8328, 0.4993, 0.0583], ["Ga", 0.0004, 0.8334, 0.059], ["Ga", 0.9994, 0.3326, 0.0588], ["N", 0.0, 0.5, 0.0733], ["N", 0.1667, 0.8333, 0.0733], ["N", 0.0, 0.0, 0.0733], ["N", 0.1667, 0.3333, 0.0733], ["N", 0.3333, 0.6667, 0.0733], ["N", 0.3333, 0.1667, 0.0733], ["N", 0.5, 0.5, 0.0733], ["N", 0.6667, 0.8333, 0.0733], ["N", 0.5, 0.0, 0.0733], ["N", 0.6667, 0.3333, 0.0733], ["N", 0.8333, 0.6667, 0.0733], ["N", 0.8333, 0.1667, 0.0733], ["Ga", 0.0, 0.5, 0.1176], ["Ga", 0.1667, 0.8333, 0.1176], ["Ga", 0.0, 0.0, 0.1176], ["Ga", 0.1667, 0.3333, 0.1176], ["Ga", 0.3333, 0.6667, 0.1176], ["Ga", 0.3333, 0.1667, 0.1176], ["Ga", 0.5, 0.5, 0.1176], ["Ga", 0.6667, 0.8333, 0.1176], ["Ga", 0.5, 0.0, 0.1176], ["Ga", 0.6667, 0.3333, 0.1176], ["Ga", 0.8333, 0.6667, 0.1176], ["Ga", 0.8333, 0.1667, 0.1176], ["N", 0.1667, 0.6667, 0.1321], ["N", 0.3333, 1.0, 0.1321], ["N", 0.1667, 0.1667, 0.1321], ["N", 0.3333, 0.5, 0.1321], ["N", 0.5, 0.8333, 0.1321], ["N", 0.5, 0.3333, 0.1321], ["N", 0.6667, 0.6667, 0.1321], ["N", 0.8333, 1.0, 0.1321], ["N", 0.6667, 0.1667, 0.1321], ["N", 0.8333, 0.5, 0.1321], ["N", 0.0, 0.8333, 0.1321], ["N", 1.0, 0.3333, 0.1321], ["Ga", 0.1667, 0.6667, 0.1764], ["Ga", 0.3333, 1.0, 0.1764], ["Ga", 0.1667, 0.1667, 0.1764], ["Ga", 0.3333, 0.5, 0.1764], ["Ga", 0.5, 0.8333, 0.1764], ["Ga", 0.5, 0.3333, 0.1764], ["Ga", 0.6667, 0.6667, 0.1764], ["Ga", 0.8333, 1.0, 0.1764], ["Ga", 0.6667, 0.1667, 0.1764], ["Ga", 0.8333, 0.5, 0.1764], ["Ga", 0.0, 0.8333, 0.1764], ["Ga", 1.0, 0.3333, 0.1764], ["N", 0.0, 0.5, 0.1909], ["N", 0.1667, 0.8333, 0.1909], ["N", 0.0, 0.0, 0.1909], ["N", 0.1667, 0.3333, 0.1909], ["N", 0.3333, 0.6667, 0.1909], ["N", 0.3333, 0.1667, 0.1909], ["N", 0.5, 0.5, 0.1909], ["N", 0.6667, 0.8333, 0.1909], ["N", 0.5, 0.0, 0.1909], ["N", 0.6667, 0.3333, 0.1909], ["N", 0.8333, 0.6667, 0.1909], ["N", 0.8333, 0.1667, 0.1909], ["Ga", 0.0, 0.5, 0.2352], ["Ga", 0.1667, 0.8333, 0.2352], ["Ga", 0.0, 0.0, 0.2352], ["Ga", 0.1667, 0.3333, 0.2352], ["Ga", 0.3333, 0.6667, 0.2352], ["Ga", 0.3333, 0.1667, 0.2352], ["Ga", 0.5, 0.5, 0.2352], ["Ga", 0.6667, 0.8333, 0.2352], ["Ga", 0.5, 0.0, 0.2352], ["Ga", 0.6667, 0.3333, 0.2352], ["Ga", 0.8333, 0.6667, 0.2352], ["Ga", 0.8333, 0.1667, 0.2352], ["N", 0.1667, 0.6667, 0.2497], ["N", 0.3333, 1.0, 0.2497], ["N", 0.1667, 0.1667, 0.2497], ["N", 0.3333, 0.5, 0.2497], ["N", 0.5, 0.8333, 0.2497], ["N", 0.5, 0.3333, 0.2497], ["N", 0.6667, 0.6667, 0.2497], ["N", 0.8333, 1.0, 0.2497], ["N", 0.6667, 0.1667, 0.2497], ["N", 0.8333, 0.5, 0.2497], ["N", 0.0, 0.8333, 0.2497], ["N", 1.0, 0.3333, 0.2497], ["H", 0.3333, 1.0, 0.2727], ["H", 0.1667, 0.1667, 0.2727], ["H", 0.3333, 0.5, 0.2727], ["H", 0.5, 0.8333, 0.2727], ["H", 0.6667, 0.6667, 0.2727], ["H", 0.6667, 0.1667, 0.2727], ["H", 0.8333, 0.5, 0.2727], ["H", 0.0, 0.8333, 0.2727], ["H", 1.0, 0.3333, 0.2727], ["O", 0.5666, 0.4966, 0.7924], ["Hf", 0.0419, 0.6641, 0.7642], ["Hf", 0.9861, 0.1403, 0.7014], ["O", 0.8222, 0.572, 0.9002], ["Hf", 0.2685, 0.0208, 0.763], ["O", 0.7851, 0.8092, 0.783], ["O", 0.333, 0.1862, 0.957], ["O", 0.2052, 0.66, 0.7337], ["O", 0.3141, 0.4758, 0.7262], ["O", 0.3999, 0.4122, 0.8448], ["O", 0.9799, 0.5258, 0.8538], ["O", 0.7393, 0.0348, 0.9048], ["O", 0.8959, 0.6816, 0.7322], ["O", 0.2425, 0.8689, 0.8483], ["O", 0.4757, 0.97, 0.6754], ["Hf", 0.748, 0.1496, 0.8218], ["O", 0.9946, 0.494, 0.6777], ["O", 0.7194, 0.041, 0.7836], ["Hf", 0.1687, 0.1115, 0.926], ["O", 0.768, 0.9924, 0.8479], ["O", 0.948, 0.4711, 0.7348], ["O", 0.4975, 0.9751, 0.8989], ["O", 0.298, 0.5921, 0.8408], ["Hf", 0.6493, 0.1438, 0.9287], ["Hf", 0.6518, 0.0102, 0.6981], ["O", 0.1108, 0.0933, 0.7267], ["O", 0.853, 0.5669, 0.7857], ["Hf", 0.5967, 0.3458, 0.8139], ["Hf", 0.0918, 0.8666, 0.8755], ["Hf", 0.4466, 0.5685, 0.8138], ["O", 0.8016, 0.0216, 0.7286], ["O", 0.1101, 0.7304, 0.903], ["Er", 0.0198, 0.8623, 0.702], ["O", 0.1822, 0.1261, 0.7845], ["O", 0.1445, 0.6257, 0.7993], ["Hf", 0.9672, 0.6397, 0.9364], ["O", 0.0138, 0.0187, 0.9601], ["Hf", 0.7226, 0.598, 0.7601], ["O", 0.6847, 0.8362, 0.9601], ["Hf", 0.0723, 0.4511, 0.8295], ["O", 0.3809, 0.6849, 0.958], ["Hf", 0.326, 0.4784, 0.8812], ["O", 0.5629, 0.2466, 0.9023], ["O", 0.827, 0.1513, 0.9567], ["O", 0.6744, 0.3524, 0.6763], ["Hf", 0.5957, 0.8787, 0.875], ["O", 0.9997, 0.4949, 0.9582], ["Hf", 0.3148, 0.8414, 0.7084], ["O", 0.5114, 0.5019, 0.96], ["Hf", 0.2327, 0.2287, 0.8249], ["O", 0.6316, 0.3025, 0.9573], ["O", 0.5093, 0.5206, 0.6764], ["Hf", 0.9542, 0.9095, 0.8092], ["O", 0.8367, 0.3238, 0.913], ["O", 0.669, 0.2485, 0.7897], ["O", 0.3964, 0.0348, 0.727], ["O", 0.6919, 0.4802, 0.8492], ["Er", 0.3219, 0.8196, 0.928], ["O", 0.6615, 0.4362, 0.7305], ["O", 0.6309, 0.8237, 0.6769], ["O", 0.5858, 0.6932, 0.8486], ["Hf", 0.4845, 0.6429, 0.7027], ["Hf", 0.2332, 0.291, 0.7509], ["O", 0.3074, 0.2974, 0.9062], ["Hf", 0.6414, 0.86, 0.7627], ["O", 0.8931, 0.2624, 0.857], ["O", 0.665, 0.1804, 0.7196], ["O", 0.9846, 0.9267, 0.9061], ["O", 0.1335, 0.0613, 0.8548], ["Hf", 0.4919, 0.3429, 0.9306], ["O", 0.2566, 0.013, 0.903], ["Hf", 0.5096, 0.2363, 0.7106], ["O", 0.3571, 0.9367, 0.7867], ["Hf", 0.0216, 0.3418, 0.9328], ["O", 0.7065, 0.7909, 0.9039], ["O", 0.5074, 0.8473, 0.7271], ["O", 0.9788, 0.9952, 0.6732], ["O", 0.5337, 0.5238, 0.9025], ["Hf", 0.7175, 0.6477, 0.8726], ["Er", 0.4277, 0.0785, 0.865], ["O", 0.1769, 0.8361, 0.6768], ["O", 0.1472, 0.3184, 0.9603], ["O", 0.432, 0.6993, 0.8995], ["Hf", 0.8457, 0.9666, 0.9312], ["O", 0.4764, 0.7453, 0.7918], ["Hf", 0.8314, 0.5058, 0.7006], ["O", 0.0459, 0.2965, 0.7356], ["O", 0.1585, 0.8506, 0.7364], ["O", 0.2681, 0.3937, 0.7926], ["O", 0.862, 0.6697, 0.6751], ["O", 0.9281, 0.3146, 0.8008], ["Hf", 0.3301, 0.7986, 0.8168], ["O", 0.3147, 0.6546, 0.6808], ["O", 0.5013, 0.9988, 0.9574], ["O", 0.1231, 0.3214, 0.6783], ["Hf", 0.9635, 0.1279, 0.864], ["O", 0.3875, 0.2459, 0.7463], ["O", 0.5122, 0.9391, 0.8403], ["Hf", 0.1309, 0.4827, 0.7097], ["O", 0.1484, 0.7956, 0.9591], ["O", 0.1446, 0.3224, 0.8531], ["Er", 0.825, 0.2501, 0.7551], ["O", 0.4038, 0.195, 0.8237], ["O", 0.0744, 0.8522, 0.788], ["Hf", 0.5378, 0.6708, 0.9356], ["O", 0.1668, 0.466, 0.9046], ["O", 0.9925, 0.1057, 0.8184], ["O", 0.6184, 0.686, 0.7379], ["O", 0.3764, 0.1905, 0.6774], ["O", 0.9018, 0.7934, 0.8488], ["O", 0.6512, 0.2336, 0.8475], ["Hf", 0.8041, 0.3996, 0.8743], ["O", 0.0152, 0.166, 0.9102], ["O", 0.8419, 0.6791, 0.9596], ["O", 0.8267, 0.1399, 0.6744]]}, "structure_after_r2scan": {"lattice_angstrom": [[9.567, 5.524, 0.0], [-9.567, 5.524, 0.0], [0.0, 0.0, 44.177]], "sites_fractional": [["Ga", 0.9979, 0.4979, 0.6352], ["Ga", 0.1672, 0.8336, 0.6344], ["Ga", 0.9966, 0.9992, 0.6321], ["Ga", 0.1618, 0.3307, 0.6371], ["Ga", 0.329, 0.6643, 0.6366], ["Ga", 0.3367, 0.1695, 0.6366], ["Ga", 0.5001, 0.499, 0.6353], ["Ga", 0.6624, 0.8302, 0.6354], ["Ga", 0.4923, 0.995, 0.6336], ["Ga", 0.6641, 0.3335, 0.6342], ["Ga", 0.8338, 0.6655, 0.6338], ["Ga", 0.8319, 0.1646, 0.6331], ["N", 0.1648, 0.6648, 0.6211], ["N", 0.3305, 0.0011, 0.62], ["N", 0.1678, 0.1683, 0.6215], ["N", 0.3291, 0.4975, 0.6221], ["N", 0.4943, 0.8283, 0.6203], ["N", 0.4999, 0.3351, 0.6199], ["N", 0.6674, 0.667, 0.6206], ["N", 0.8278, 0.9959, 0.6193], ["N", 0.6627, 0.1641, 0.621], ["N", 0.8333, 0.4982, 0.62], ["N", 0.0008, 0.8333, 0.6199], ["N", 0.9982, 0.3323, 0.6204], ["Ga", 0.1668, 0.6664, 0.5767], ["Ga", 0.3329, 0.0007, 0.5763], ["Ga", 0.1681, 0.1681, 0.5769], ["Ga", 0.3325, 0.4997, 0.5773], ["Ga", 0.499, 0.8321, 0.5764], ["Ga", 0.4999, 0.3337, 0.5763], ["Ga", 0.6667, 0.6669, 0.5765], ["Ga", 0.8319, 0.9989, 0.5757], ["Ga", 0.666, 0.1665, 0.5764], ["Ga", 0.8336, 0.4997, 0.5762], ["Ga", 0.0003, 0.8331, 0.576], ["Ga", 0.0005, 0.3337, 0.5764], ["N", 0.0, 0.5, 0.5618], ["N", 0.1667, 0.8333, 0.5618], ["N", 0.0, 0.0, 0.5618], ["N", 0.1667, 0.3333, 0.5618], ["N", 0.3333, 0.6667, 0.5618], ["N", 0.3333, 0.1667, 0.5618], ["N", 0.5, 0.5, 0.5618], ["N", 0.6667, 0.8333, 0.5618], ["N", 0.5, 0.0, 0.5618], ["N", 0.6667, 0.3333, 0.5618], ["N", 0.8333, 0.6667, 0.5618], ["N", 0.8333, 0.1667, 0.5618], ["Ga", 0.0, 0.5, 0.5175], ["Ga", 0.1667, 0.8333, 0.5175], ["Ga", 0.0, 0.0, 0.5175], ["Ga", 0.1667, 0.3333, 0.5175], ["Ga", 0.3333, 0.6667, 0.5175], ["Ga", 0.3333, 0.1667, 0.5175], ["Ga", 0.5, 0.5, 0.5175], ["Ga", 0.6667, 0.8333, 0.5175], ["Ga", 0.5, 0.0, 0.5175], ["Ga", 0.6667, 0.3333, 0.5175], ["Ga", 0.8333, 0.6667, 0.5175], ["Ga", 0.8333, 0.1667, 0.5175], ["N", 0.1667, 0.6667, 0.503], ["N", 0.3333, 1.0, 0.503], ["N", 0.1667, 0.1667, 0.503], ["N", 0.3333, 0.5, 0.503], ["N", 0.5, 0.8333, 0.503], ["N", 0.5, 0.3333, 0.503], ["N", 0.6667, 0.6667, 0.503], ["N", 0.8333, 1.0, 0.503], ["N", 0.6667, 0.1667, 0.503], ["N", 0.8333, 0.5, 0.503], ["N", 0.0, 0.8333, 0.503], ["N", 1.0, 0.3333, 0.503], ["Ga", 0.1667, 0.6667, 0.4587], ["Ga", 0.3333, 1.0, 0.4587], ["Ga", 0.1667, 0.1667, 0.4587], ["Ga", 0.3333, 0.5, 0.4587], ["Ga", 0.5, 0.8333, 0.4587], ["Ga", 0.5, 0.3333, 0.4587], ["Ga", 0.6667, 0.6667, 0.4587], ["Ga", 0.8333, 1.0, 0.4587], ["Ga", 0.6667, 0.1667, 0.4587], ["Ga", 0.8333, 0.5, 0.4587], ["Ga", 0.0, 0.8333, 0.4587], ["Ga", 1.0, 0.3333, 0.4587], ["N", 0.0, 0.5, 0.4443], ["N", 0.1667, 0.8333, 0.4443], ["N", 0.0, 0.0, 0.4443], ["N", 0.1667, 0.3333, 0.4443], ["N", 0.3333, 0.6667, 0.4443], ["N", 0.3333, 0.1667, 0.4443], ["N", 0.5, 0.5, 0.4443], ["N", 0.6667, 0.8333, 0.4443], ["N", 0.5, 0.0, 0.4443], ["N", 0.6667, 0.3333, 0.4443], ["N", 0.8333, 0.6667, 0.4443], ["N", 0.8333, 0.1667, 0.4443], ["Ga", 0.0, 0.5, 0.4], ["Ga", 0.1667, 0.8333, 0.4], ["Ga", 0.0, 0.0, 0.4], ["Ga", 0.1667, 0.3333, 0.4], ["Ga", 0.3333, 0.6667, 0.4], ["Ga", 0.3333, 0.1667, 0.4], ["Ga", 0.5, 0.5, 0.4], ["Ga", 0.6667, 0.8333, 0.4], ["Ga", 0.5, 0.0, 0.4], ["Ga", 0.6667, 0.3333, 0.4], ["Ga", 0.8333, 0.6667, 0.4], ["Ga", 0.8333, 0.1667, 0.4], ["N", 0.1667, 0.6667, 0.3855], ["N", 0.3333, 1.0, 0.3855], ["N", 0.1667, 0.1667, 0.3855], ["N", 0.3333, 0.5, 0.3855], ["N", 0.5, 0.8333, 0.3855], ["N", 0.5, 0.3333, 0.3855], ["N", 0.6667, 0.6667, 0.3855], ["N", 0.8333, 1.0, 0.3855], ["N", 0.6667, 0.1667, 0.3855], ["N", 0.8333, 0.5, 0.3855], ["N", 0.0, 0.8333, 0.3855], ["N", 1.0, 0.3333, 0.3855], ["H", 0.3333, 1.0, 0.3624], ["H", 0.1667, 0.1667, 0.3624], ["H", 0.3333, 0.5, 0.3624], ["H", 0.5, 0.8333, 0.3624], ["H", 0.6667, 0.6667, 0.3624], ["H", 0.6667, 0.1667, 0.3624], ["H", 0.8333, 0.5, 0.3624], ["H", 0.0, 0.8333, 0.3624], ["H", 1.0, 0.3333, 0.3624], ["Ga", 0.0018, 0.4997, 0.0009], ["Ga", 0.1656, 0.831, 1.0], ["Ga", 0.0064, 0.0045, 0.0012], ["Ga", 0.1678, 0.3335, 0.0009], ["Ga", 0.3393, 0.669, 0.9991], ["Ga", 0.3347, 0.1692, 0.9991], ["Ga", 0.5017, 0.5004, 0.0024], ["Ga", 0.6704, 0.8371, 0.0026], ["Ga", 0.5014, 0.0016, 0.9991], ["Ga", 0.666, 0.3322, 0.9987], ["Ga", 0.8342, 0.6703, 0.0007], ["Ga", 0.8341, 0.1659, 0.9993], ["N", 0.1709, 0.6657, 0.0143], ["N", 0.3334, 0.001, 0.0132], ["N", 0.1719, 0.1698, 0.0153], ["N", 0.335, 0.5019, 0.0147], ["N", 0.5027, 0.8369, 0.0148], ["N", 0.5011, 0.333, 0.0146], ["N", 0.6679, 0.6685, 0.0156], ["N", 0.838, 0.0031, 0.015], ["N", 0.6682, 0.1672, 0.0139], ["N", 0.8332, 0.4999, 0.0138], ["N", 0.0027, 0.8358, 0.0151], ["N", 0.9987, 0.3325, 0.0148], ["Ga", 0.1676, 0.6665, 0.0585], ["Ga", 0.3334, 0.0004, 0.058], ["Ga", 0.1678, 0.1672, 0.059], ["Ga", 0.3332, 0.5006, 0.0588], ["Ga", 0.4998, 0.834, 0.0588], ["Ga", 0.5001, 0.3326, 0.0587], ["Ga", 0.6672, 0.6669, 0.0594], ["Ga", 0.8344, 0.0012, 0.059], ["Ga", 0.667, 0.1668, 0.0582], ["Ga", 0.8328, 0.4995, 0.0583], ["Ga", 0.0006, 0.8338, 0.0589], ["Ga", 0.9994, 0.3329, 0.0588], ["N", 0.0, 0.5, 0.0733], ["N", 0.1667, 0.8333, 0.0733], ["N", 0.0, 0.0, 0.0733], ["N", 0.1667, 0.3333, 0.0733], ["N", 0.3333, 0.6667, 0.0733], ["N", 0.3333, 0.1667, 0.0733], ["N", 0.5, 0.5, 0.0733], ["N", 0.6667, 0.8333, 0.0733], ["N", 0.5, 0.0, 0.0733], ["N", 0.6667, 0.3333, 0.0733], ["N", 0.8333, 0.6667, 0.0733], ["N", 0.8333, 0.1667, 0.0733], ["Ga", 0.0, 0.5, 0.1176], ["Ga", 0.1667, 0.8333, 0.1176], ["Ga", 0.0, 0.0, 0.1176], ["Ga", 0.1667, 0.3333, 0.1176], ["Ga", 0.3333, 0.6667, 0.1176], ["Ga", 0.3333, 0.1667, 0.1176], ["Ga", 0.5, 0.5, 0.1176], ["Ga", 0.6667, 0.8333, 0.1176], ["Ga", 0.5, 0.0, 0.1176], ["Ga", 0.6667, 0.3333, 0.1176], ["Ga", 0.8333, 0.6667, 0.1176], ["Ga", 0.8333, 0.1667, 0.1176], ["N", 0.1667, 0.6667, 0.1321], ["N", 0.3333, 1.0, 0.1321], ["N", 0.1667, 0.1667, 0.1321], ["N", 0.3333, 0.5, 0.1321], ["N", 0.5, 0.8333, 0.1321], ["N", 0.5, 0.3333, 0.1321], ["N", 0.6667, 0.6667, 0.1321], ["N", 0.8333, 1.0, 0.1321], ["N", 0.6667, 0.1667, 0.1321], ["N", 0.8333, 0.5, 0.1321], ["N", 0.0, 0.8333, 0.1321], ["N", 1.0, 0.3333, 0.1321], ["Ga", 0.1667, 0.6667, 0.1764], ["Ga", 0.3333, 1.0, 0.1764], ["Ga", 0.1667, 0.1667, 0.1764], ["Ga", 0.3333, 0.5, 0.1764], ["Ga", 0.5, 0.8333, 0.1764], ["Ga", 0.5, 0.3333, 0.1764], ["Ga", 0.6667, 0.6667, 0.1764], ["Ga", 0.8333, 1.0, 0.1764], ["Ga", 0.6667, 0.1667, 0.1764], ["Ga", 0.8333, 0.5, 0.1764], ["Ga", 0.0, 0.8333, 0.1764], ["Ga", 1.0, 0.3333, 0.1764], ["N", 0.0, 0.5, 0.1909], ["N", 0.1667, 0.8333, 0.1909], ["N", 0.0, 0.0, 0.1909], ["N", 0.1667, 0.3333, 0.1909], ["N", 0.3333, 0.6667, 0.1909], ["N", 0.3333, 0.1667, 0.1909], ["N", 0.5, 0.5, 0.1909], ["N", 0.6667, 0.8333, 0.1909], ["N", 0.5, 0.0, 0.1909], ["N", 0.6667, 0.3333, 0.1909], ["N", 0.8333, 0.6667, 0.1909], ["N", 0.8333, 0.1667, 0.1909], ["Ga", 0.0, 0.5, 0.2352], ["Ga", 0.1667, 0.8333, 0.2352], ["Ga", 0.0, 0.0, 0.2352], ["Ga", 0.1667, 0.3333, 0.2352], ["Ga", 0.3333, 0.6667, 0.2352], ["Ga", 0.3333, 0.1667, 0.2352], ["Ga", 0.5, 0.5, 0.2352], ["Ga", 0.6667, 0.8333, 0.2352], ["Ga", 0.5, 0.0, 0.2352], ["Ga", 0.6667, 0.3333, 0.2352], ["Ga", 0.8333, 0.6667, 0.2352], ["Ga", 0.8333, 0.1667, 0.2352], ["N", 0.1667, 0.6667, 0.2497], ["N", 0.3333, 1.0, 0.2497], ["N", 0.1667, 0.1667, 0.2497], ["N", 0.3333, 0.5, 0.2497], ["N", 0.5, 0.8333, 0.2497], ["N", 0.5, 0.3333, 0.2497], ["N", 0.6667, 0.6667, 0.2497], ["N", 0.8333, 1.0, 0.2497], ["N", 0.6667, 0.1667, 0.2497], ["N", 0.8333, 0.5, 0.2497], ["N", 0.0, 0.8333, 0.2497], ["N", 1.0, 0.3333, 0.2497], ["H", 0.3333, 1.0, 0.2727], ["H", 0.1667, 0.1667, 0.2727], ["H", 0.3333, 0.5, 0.2727], ["H", 0.5, 0.8333, 0.2727], ["H", 0.6667, 0.6667, 0.2727], ["H", 0.6667, 0.1667, 0.2727], ["H", 0.8333, 0.5, 0.2727], ["H", 0.0, 0.8333, 0.2727], ["H", 1.0, 0.3333, 0.2727], ["O", 0.5614, 0.4935, 0.792], ["Hf", 0.039, 0.667, 0.7638], ["Hf", 0.9877, 0.137, 0.7026], ["O", 0.8255, 0.5743, 0.9005], ["Hf", 0.2601, 0.0264, 0.7603], ["O", 0.7656, 0.7983, 0.7835], ["O", 0.3334, 0.1903, 0.9566], ["O", 0.2016, 0.6601, 0.7332], ["O", 0.3139, 0.4821, 0.7262], ["O", 0.401, 0.4193, 0.8455], ["O", 0.9816, 0.5296, 0.8523], ["O", 0.7398, 0.0355, 0.905], ["O", 0.8917, 0.6803, 0.7317], ["O", 0.2455, 0.8822, 0.8474], ["O", 0.4776, 0.9748, 0.6754], ["Hf", 0.7452, 0.1515, 0.8221], ["O", 0.9942, 0.4929, 0.6777], ["O", 0.7177, 0.0424, 0.7837], ["Hf", 0.1726, 0.1142, 0.9242], ["O", 0.7723, 0.9985, 0.8475], ["O", 0.9446, 0.4687, 0.7356], ["O", 0.5, 0.9776, 0.8984], ["O", 0.2988, 0.5978, 0.8407], ["Hf", 0.6501, 0.147, 0.9285], ["Hf", 0.6531, 0.0138, 0.6983], ["O", 0.1073, 0.0848, 0.7285], ["O", 0.8508, 0.5769, 0.786], ["Hf", 0.5998, 0.3504, 0.8146], ["Hf", 0.0988, 0.8722, 0.8765], ["Hf", 0.446, 0.5726, 0.8139], ["O", 0.8009, 0.0242, 0.7291], ["O", 0.1152, 0.7329, 0.9026], ["Er", 0.0169, 0.8563, 0.7013], ["O", 0.2074, 0.1497, 0.7849], ["O", 0.1441, 0.6331, 0.7987], ["Hf", 0.9719, 0.6448, 0.9365], ["O", 0.0192, 0.0272, 0.9598], ["Hf", 0.7154, 0.5962, 0.7592], ["O", 0.686, 0.8385, 0.9603], ["Hf", 0.0752, 0.454, 0.8282], ["O", 0.3809, 0.6916, 0.9576], ["Hf", 0.3263, 0.4855, 0.8812], ["O", 0.5604, 0.2475, 0.9025], ["O", 0.8276, 0.1555, 0.9568], ["O", 0.675, 0.3526, 0.6757], ["Hf", 0.5991, 0.8831, 0.8745], ["O", 0.9978, 0.4964, 0.958], ["Hf", 0.3132, 0.8423, 0.7083], ["O", 0.5134, 0.508, 0.9602], ["Hf", 0.2383, 0.229, 0.8267], ["O", 0.6338, 0.307, 0.9573], ["O", 0.5079, 0.5224, 0.6761], ["Hf", 0.9327, 0.8857, 0.8096], ["O", 0.8365, 0.3245, 0.9123], ["O", 0.6752, 0.2564, 0.79], ["O", 0.3938, 0.0367, 0.7265], ["O", 0.6957, 0.4861, 0.8492], ["Er", 0.3252, 0.8295, 0.9277], ["O", 0.6589, 0.4359, 0.73], ["O", 0.6309, 0.8264, 0.6768], ["O", 0.5903, 0.6989, 0.8486], ["Hf", 0.4829, 0.645, 0.7021], ["Hf", 0.2359, 0.3002, 0.7522], ["O", 0.3102, 0.3063, 0.9071], ["Hf", 0.6352, 0.861, 0.7627], ["O", 0.895, 0.2663, 0.8561], ["O", 0.6669, 0.1833, 0.7199], ["O", 0.9865, 0.9216, 0.9077], ["O", 0.1507, 0.089, 0.8633], ["Hf", 0.4941, 0.3483, 0.9307], ["O", 0.2655, 0.0102, 0.9047], ["Hf", 0.5084, 0.237, 0.7096], ["O", 0.3453, 0.9391, 0.7856], ["Hf", 0.0204, 0.3426, 0.9326], ["O", 0.7081, 0.7942, 0.9041], ["O", 0.5042, 0.8493, 0.7267], ["O", 0.9828, 0.9953, 0.6736], ["O", 0.537, 0.5291, 0.9028], ["Hf", 0.7173, 0.6485, 0.8739], ["Er", 0.4328, 0.0831, 0.8659], ["O", 0.1758, 0.8373, 0.6764], ["O", 0.1498, 0.3307, 0.9605], ["O", 0.4325, 0.7025, 0.8991], ["Hf", 0.8484, 0.9675, 0.9312], ["O", 0.4724, 0.7496, 0.7918], ["Hf", 0.8301, 0.5031, 0.7009], ["O", 0.0469, 0.2961, 0.7361], ["O", 0.1545, 0.849, 0.7352], ["O", 0.2683, 0.404, 0.7934], ["O", 0.8636, 0.6674, 0.6749], ["O", 0.9328, 0.31, 0.8001], ["Hf", 0.3304, 0.8075, 0.8158], ["O", 0.3135, 0.6567, 0.6804], ["O", 0.5008, 0.0025, 0.9572], ["O", 0.1229, 0.3187, 0.6789], ["Hf", 0.9699, 0.1346, 0.864], ["O", 0.3849, 0.2531, 0.7428], ["O", 0.5152, 0.948, 0.8398], ["Hf", 0.1291, 0.482, 0.7101], ["O", 0.1523, 0.7989, 0.959], ["O", 0.1434, 0.3258, 0.8516], ["Er", 0.825, 0.2471, 0.7556], ["O", 0.4099, 0.2008, 0.8264], ["O", 0.0657, 0.8598, 0.7857], ["Hf", 0.5374, 0.6754, 0.9357], ["O", 0.1604, 0.4638, 0.9033], ["O", 0.0041, 0.0835, 0.8202], ["O", 0.6159, 0.6884, 0.7372], ["O", 0.3752, 0.1902, 0.6765], ["O", 0.9069, 0.7943, 0.8507], ["O", 0.6533, 0.2385, 0.848], ["Hf", 0.8096, 0.4051, 0.8738], ["O", 0.0128, 0.1645, 0.9102], ["O", 0.8458, 0.6822, 0.9597], ["O", 0.8289, 0.1384, 0.6746]]}, "definitions": "The barrier for holes is the channel's valence edge less the insulator's, and that for electrons is the insulator's conduction edge less the channel's. By our own rule, the glass's valence edge passes over one filled level for every 20 anions, which in oxides usually puts it 0.2 to 0.7 eV under the highest, and with nitrogen can put it further. Its conduction edge passes over up to as many empty levels that are spread over fewer than ten atoms.", "run_times": ["r²SCAN and HSE06 on the channel's crystal in our DFT code (4 atoms): 11 s on 16 vCPUs (Intel Xeon).", "melt, quench and vibrations of the glass with PET-MAD, 6 runs (103 atoms): 1,896 to 2,025 s each on 4 vCPUs (AMD EPYC).", "r²SCAN relaxation of the glass in our DFT code, 6 runs (103 atoms): 362 to 1,810 s each on 16 vCPUs (Intel Xeon).", "levels of the glass in our DFT code, once with HSE06 and twice with dielectric-dependent PBE0, 6 runs (103 atoms): 726 to 2,652 s each on 16 vCPUs (Intel Xeon).", "melt and quench of the insulator on the channel with PET-MAD, 10 runs (283 atoms): 1,047 to 1,320 s each on 16 vCPUs (AMD EPYC, Intel Xeon).", "r²SCAN relaxation of the stack in our DFT code, 10 runs (373 atoms): 425 to 1,900 s each on 16 vCPUs (AMD EPYC, Intel Xeon)."]}